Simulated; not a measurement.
{"formula": "MgIn5", "space_group": "P4/mmm", "property": "optical response and colour of a metal", "method": {"name": "r²SCAN", "program": "dft", "known_error": "In our tests on 21 metals, its reflectance near 633 nm missed the measured one by 4 percentage points in the median, but by 19 to 28 in copper, TiN and AuAl₂, and in an earlier test by 38 in VN."}, "notes": ["The spectrum is that of independent particles, without local fields or spin–orbit coupling. The free electrons' damping isn't calculated, but taken as 0.1 eV. The transitions between bands are smeared by 0.1 eV, and their lifetimes, which would smooth peaks and dips, are left out.", "A reflectance is a flat surface's at normal incidence, and the colour is that of its mirror reflection in daylight. They and ε are means over polarisations. The film is free-standing and has that mean ε, and the sunlight is AM1.5G. The sphere is far smaller than the wavelength, and a value for a range is a mean over photon energy.", "The lowest plasmon is taken as the first energy at which ε₁ rises through zero with an ε₂ under 2, or under 5 if that zero is sharp. The strongest peak of energy loss can lie far higher. Over 8 eV ε₁ often grazes zero, so the plasmon can be many eV wide, and another zero could have counted. Its energy hasn't been tested against measurement."], "structure": {"cell": {"a": 3.255, "c": 14.254}, "sites": [["Mg", "1a", 0, 0, 0], ["In", "1d", 0.5, 0.5, 0.5], ["In", "2g", 0, 0, 0.3241], ["In", "2h", 0.5, 0.5, 0.1514]], "relaxed_in": "r²SCAN", "starting_structure": "a calculated one from the Alexandria database"}, "values": {"unscreened_plasma_energy_of_free_electrons_eV": 8.46, "least_unscreened_plasma_energy_over_polarisations_eV": 7.92, "polarisation_of_plasmon_and_onset": "none, as they are those of the mean ε", "lowest_plasmon_eV": 11.17, "interband_onset_eV": null, "reflectance_percent": {"450 nm": 90, "550 nm": 90, "633 nm": 90, "650 nm": 90}, "permittivity_at_633_nm": {"ε1": -42, "ε2": 16}, "interband_ε2": {"0.5 eV": 191, "0.75 eV": 110, "1 eV": 75, "1.25 eV": 44, "1.5 eV": 32, "2 eV": 14, "3 eV": 4.3, "5 eV": 0.87}, "plasmonic_quality_−ε1/ε2_at_633_nm": 2.6, "colour_CIELAB": {"L*": 96, "a*": 0, "b*": 0, "C*": 0}, "sunlight_absorbed_by_an_opaque_piece_percent": 10, "daylight_through_a_10_nm_film_percent": 14, "width_of_hyperbolic_range_eV": 0.0, "absorption_of_a_small_sphere_in_water_um2_per_um3": {"400 to 700 nm": 3.6, "700 to 1350 nm": 0.96}, "mean_interband_ε2_from_800_to_2500_nm": 82}, "ground_state": {"method": "r²SCAN", "program": "dft", "energy_above_hull_meV_per_atom": 27, "magnetic_order": "none"}, "notes_on_the_results": {"notes": ["The free electrons' plasma energy is 8.46 eV (8.7 across c and 7.9 along c). With the transitions between bands, the lowest plasmon lies at 11.17 eV, where the mean ε₁ rises through zero and ε₂, with the free electrons' part, is 0.08.", "The mean ε₂ of the transitions between bands is already over 1 at 0.3 eV, the lowest energy that is looked at, so no onset is given. But it falls under 1 higher up. Counting only energies below 5 eV, it stays there longest from 4.79 eV, and that stretch lasts up to 20 eV, as far as is looked. A clear window, in which it stays under 1 just above the plasmon, is looked for only where the plasmon lies under 5 eV.", "The absorption of a small sphere of it in water has no strong, clear peak between 0.5 and 5 eV, but rises to 80 μm² per μm³ by 5 eV. The sphere's plasmon needs ε₁ near −3.5 and a small ε₂."]}, "run_times": {"this_property": ["r²SCAN single point with independent-particle optics (6 atoms, 507 k-points, 83 bands, k·p interpolation between the k-points): 77 s on 4 vCPUs (AMD EPYC)."]}}